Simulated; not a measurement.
{"formula": "Ca2LaZn2In2", "space_group": "R-3m", "property": "plasma frequency and Fermi velocity", "method": {"name": "r²SCAN", "program": "The DFT code and BoltzTraP2 26.3.1", "known_error": "In our tests on 28 metals, its plasma frequencies missed the measured ones by 13% in the median and were mostly too high, most of all in the magnets Fe and FeSn, at 1.7 and 2.6 times the measured."}, "notes": ["BoltzTraP2 interpolated the bands from 132 irreducible k-points. The sums over the Fermi surface are at 300 K, without spin–orbit coupling. The plasma frequency is Drude's, unscreened. All electrons are taken to have one mean free path λ, which isn't calculated. Correlations that make electrons heavier are left out."], "structure": {"cell": {"a": 4.733, "c": 29.752}, "sites": [["Ca", "6c", 0, 0, 0.1266], ["La", "3a", 0, 0, 0], ["Zn", "6c", 0, 0, 0.3988], ["In", "6c", 0, 0, 0.2609]], "relaxed_in": "r²SCAN", "starting_structure": "a calculated one from the Alexandria database"}, "values": {"plasma_frequency_eV": 2.69, "rms_fermi_velocity_1e5_m_per_s": 4.58, "resistivity_times_mean_free_path_1e-16_ohm_m2": 32.2, "lowest_plasma_frequency_eV": 2.35, "highest_plasma_frequency_eV": 2.85, "resistivity_times_mean_free_path_along_best_axis_1e-16_ohm_m2": 29.5, "resistivity_times_mean_free_path_along_worst_axis_1e-16_ohm_m2": 39.4}, "ground_state": {"method": "r²SCAN", "program": "dft", "energy_above_hull_meV_per_atom": 63, "magnetic_order": "none"}, "notes_on_the_results": {"notes": ["The plasma frequency is 2.85 eV in the ab plane and 2.35 along c, with a root mean square of 2.69. On their own k-mesh, these sums have 0.36 states per eV and atom at the Fermi level.", "The resistivity times λ is 29.5 × 10⁻¹⁶ Ω m² in the ab plane and 39.4 along c, with a harmonic mean of 32.2."]}, "run_times": {"this_property": ["r²SCAN single point with band energies (7 atoms, 338 k-points, bands at 50 k-points): 15 s on 4 vCPUs (AMD EPYC).", "r²SCAN single point with band energies, 2 runs (7 atoms, 338 k-points): 11 s (bands at 132 k-points) and 16 s (bands at 320 k-points) on 16 vCPUs (AMD EPYC).", "BoltzTraP2, band interpolation and Boltzmann transport, 2 runs (7 atoms, 4 bands): 3 s (50 irreducible k-points) and 3 s (132 irreducible k-points) on 4 vCPUs (AMD EPYC).", "Together these used 8.6 vCPU-minutes."]}}